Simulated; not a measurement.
{"formula": "Ca8RuAg2", "space_group": "Cm", "property": "plasma frequency and Fermi velocity", "method": {"name": "r²SCAN", "program": "The DFT code and BoltzTraP2 26.3.1", "known_error": "In our tests on 28 metals, its plasma frequencies missed the measured ones by 13% in the median and were mostly too high, most of all in the magnets Fe and FeSn, at 1.7 and 2.6 times the measured."}, "notes": ["BoltzTraP2 interpolated the bands from 1370 irreducible k-points. The sums over the Fermi surface are at 300 K, without spin–orbit coupling. The plasma frequency is Drude's, unscreened. All electrons are taken to have one mean free path λ, which isn't calculated. Correlations that make electrons heavier are left out."], "values": {"plasma_frequency_eV": 2.51, "rms_fermi_velocity_1e5_m_per_s": 3.53, "resistivity_times_mean_free_path_1e-16_ohm_m2": 29.1, "lowest_plasma_frequency_eV": 2.22, "highest_plasma_frequency_eV": 2.67, "resistivity_times_mean_free_path_along_best_axis_1e-16_ohm_m2": 24.6, "resistivity_times_mean_free_path_along_worst_axis_1e-16_ohm_m2": 36.6}, "structure": {"cell": {"a": 8.705, "b": 13.737, "c": 6.642, "beta": 115.59}, "sites": [["Ca", "2a", 0, 0, 0], ["Ca", "2a", 0.3334, 0, 0.6319], ["Ca", "4b", 0.1495, 0.3149, 0.7896], ["Ca", "4b", 0.3846, 0.3763, 0.3997], ["Ca", "4b", 0.4494, 0.1286, 0.1584], ["Ru", "2a", 0.6637, 0, 0.03], ["Ag", "4b", 0.1997, 0.1884, 0.355]], "relaxed_in": "r²SCAN", "starting_structure": "a calculated one from the Alexandria database"}, "ground_state": {"method": "r²SCAN", "program": "dft", "energy_above_hull_meV_per_atom": 92, "magnetic_order": "none"}, "notes_on_the_results": {"notes": ["The plasma frequency is 2.67 eV at 11° from [10−1], 2.62 along b and 2.22 at 6° from [101], with a root mean square of 2.51. On their own k-mesh, these sums have 0.63 states per eV and atom at the Fermi level.", "The resistivity times λ is 24.6 × 10⁻¹⁶ Ω m² at 17° from c, 28.5 along b and 36.6 at 17° from the normal to the bc plane, with a harmonic mean of 29.1."]}, "run_times": {"this_property": ["r²SCAN single point with band energies, 7 runs (11 atoms, 150 k-points): from 16 s (bands at 186 k-points) to 1.7 min (bands at 1,370 k-points) on 16 vCPUs, summing to 4.8 min.", "BoltzTraP2, band interpolation and Boltzmann transport, 4 runs (11 atoms): from 2 s (6 bands, 69 irreducible k-points) to 8 s (7 bands, 1,370 irreducible k-points) on 4 vCPUs (AMD EPYC), summing to 15 s.", "Together these used 77 vCPU-minutes."]}}